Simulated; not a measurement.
{"formula": "La2Sc3Pt4", "space_group": "P2_1/c", "property": "relaxed structure and formation energy", "method": {"name": "r²SCAN", "program": "our DFT code", "known_error": "On alloys and other crystals with few anions or none in our tests, it missed measured formation enthalpies by 0.05 eV per atom and volumes by 1.5% on average. Its competing phases and elements may have used any of our builds. Put on one zero, their energies agreed within 0.13 meV per atom in nine of ten, but about one magnetic run in fifty ended in another state."}, "notes": ["A learned potential took the relaxation's first steps, and DFT finished it. No distortion of lower symmetry was looked for, except any that an order of spins or orbitals brings, so the crystal may be unstable against one.", "The values with spin–orbit coupling rest on a further run, with no atom moved. All the others leave it out. In our tests on six compounds, our DFT code and VASP differed by 0.01 eV per atom on average in the coupling's effect on the formation energy.", "The hull is built from a list of measured and predicted phases of these elements, in the same method. Most of those were relaxed by a learned potential and then loosely by DFT, which in a few left the potential's cell as it was.", "In our tests the cohesive energies of 22 transition metals missed by 0.4 eV per atom on average, and a compound carries its elements' errors in proportion.", "The states at the Fermi level are averaged over about 0.1 eV.", "A label such as Sc1 counts that element's sites, in the structure's order.", "The formation energy is relative to double hcp La, hcp Sc (ferromagnetic in r²SCAN, unlike the real metal; the moments lower that metal by about 40 meV per Sc atom) and fcc Pt.", "Our list of phases has no other structure of this formula, so none was compared."], "values": {"formation_energy_eV_per_atom": -1.219, "energy_above_hull_meV_per_atom": 0, "cohesive_energy_eV_per_atom": 5.96, "band_gap_eV": 0.0, "states_at_fermi_level_per_eV_per_atom": 0.78, "unenhanced_sommerfeld_coefficient_mJ_per_K2_per_mol_of_atoms": 1.84, "density_g_per_cm3": 10.02, "volume_Å3_per_atom": 21.96, "magnetic_order": "none", "formation_energy_with_spin_orbit_eV_per_atom": -1.202, "band_gap_with_spin_orbit_eV": 0.0, "states_at_fermi_level_with_spin_orbit_per_eV_per_atom": 0.73, "dimensions_of_bonding": 3, "is_polar": false, "nearest_neighbours_Å": {"Sc–Pt": 2.73, "La–Pt": 2.99}, "neighbours": {"La": "7 Pt at 2.99 to 3.58 Å, 6 Sc at 3.49 to 3.78 Å and 1 La at 3.66 Å", "Sc1": "6 Pt (2 at 2.77, 2 at 2.79 and 2 at 3.16 Å), 4 Sc (2 at 3.30 and 2 at 3.33 Å) and 4 La (2 at 3.49 and 2 at 3.53 Å)", "Sc2": "6 Pt at 2.73 to 2.90 Å, 2 Sc at 3.30 and 3.33 Å and 4 La at 3.62 to 3.78 Å", "Pt1": "5 Sc at 2.73 to 3.16 Å, 1 Pt at 2.88 Å and 3 La (1 at 2.99, 1 at 3.11 and 1 at 3.23 Å)", "Pt2": "4 Sc at 2.75 to 2.90 Å, 1 Pt at 2.96 Å and 4 La (3 at 3.04 to 3.19 and 1 at 3.58 Å)"}, "lowest_mixture_of_other_formulas": [{"formula": "Sc3Pt2", "space_group": "P-3m1", "share_of_atoms": 0.556, "formation_energy_eV_per_atom": -1.157, "structure_is_from": "OQMD"}, {"formula": "LaPt", "space_group": "Cmcm", "share_of_atoms": 0.444, "formation_energy_eV_per_atom": -1.273, "structure_is_from": "the Materials Project"}], "energy_above_that_mixture_meV_per_atom": -11}, "structure": {"cell": {"a": 7.275, "b": 7.329, "c": 7.906, "beta": 110.31}, "sites": [["La", "4e", 0.3075, 0.1723, 0.419], ["Sc", "2a", 0, 0, 0], ["Sc", "4e", 0.2467, 0.6541, 0.2501], ["Pt", "4e", 0.0093, 0.6438, 0.8792], ["Pt", "4e", 0.4016, 0.5524, 0.6284]], "relaxed_in": "r²SCAN", "before_relaxation": {"source": "a calculated one from the Alexandria database", "space_group": "P2_1/c", "cell": {"a": 7.326, "b": 7.381, "c": 7.858, "beta": 110.14}, "sites": [["La", "4e", 0.3072, 0.1722, 0.4207], ["Sc", "2a", 0, 0, 0], ["Sc", "4e", 0.247, 0.6554, 0.2508], ["Pt", "4e", 0.0077, 0.6427, 0.877], ["Pt", "4e", 0.4028, 0.5511, 0.6307]]}}, "notes_on_the_results": {"notes": ["The relaxed crystal is itself among the listed phases, one from Alexandria.", "No lower state came from starting with parallel or opposed spins."]}, "run_times": {"relaxation_and_ground_state": ["The learned potential PET-MAD, first guess at the structure, which DFT may not use (18 atoms): 12 s on 4 vCPUs (AMD EPYC).", "Our DFT code, r²SCAN single point (18 atoms, 24 k-points, spin-polarised): 37 s on 4 vCPUs (AMD EPYC).", "Our DFT code, r²SCAN single point, 21 runs: from 10 s (18 atoms, 80 k-points, light settings) to 59 s (18 atoms, 80 k-points, spin-polarised, light settings) on 16 vCPUs, summing to 8.8 min.", "Our DFT code, r²SCAN relaxation (18 atoms, 5×5×5 k-mesh, 5 steps): 28 s on 16 vCPUs (AMD EPYC).", "Our DFT code, r²SCAN single point with band energies (18 atoms, 120 k-points, bands at 191 k-points): 53 s on 16 vCPUs (AMD EPYC).", "Our DFT code, r²SCAN single point with density of states (18 atoms, 48 k-points, 384-point k-mesh for the density of states): 19 s on 16 vCPUs (AMD EPYC).", "Our DFT code, r²SCAN+SOC single point with density of states (18 atoms, 48 k-points, 384-point k-mesh for the density of states): 80 s on 16 vCPUs (AMD EPYC).", "Together these used 3.2 vCPU-hours."]}}